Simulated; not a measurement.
{"formula": "CoPtRuO6", "space_group": "P-31c", "property": "Bader charges", "method": {"name": "r²SCAN+U (U = 2.3 eV on Co), with Bader's analysis of the density", "program": "our DFT code", "known_error": "In our tests on over 100 crystals, our DFT code's and VASP's mean charges of an element differed by 0.01 e in the median, and by about 0.3 e at most, in perchlorates, where our DFT code's match a calculation with all the electrons."}, "notes": ["A Bader charge is not an oxidation state: in a salt it's usually smaller, and in an alloy it also counts how the atoms share the space.", "Our own script averages the atoms' charges, and gives any maximum of the density on a bond between two like atoms of a non-metal or metalloid to those atoms.", "Electrons between the atoms, as in an electride, count as an atom's unless the density has a maximum there.", "The values leave out spin–orbit coupling.", "The remaining notes are on the crystal's structure and ground state.", "The magnetic orders were compared without spin–orbit coupling, which is strong on Ru, and can change which is lowest.", "r²SCAN+U can choose the wrong magnetic order, or give one to a crystal that really has none."], "caution": "The crystal's structure or ground state is in some doubt; see the notes after the results.", "values": {"mean_charges_e": {"Co": 1.53, "Pt": 1.76, "Ru": 2.11, "O": -0.9}, "mean_basin_volumes_Å3": {"Co": 9.0, "Pt": 11.8, "Ru": 9.7, "O": 10.9}}, "structure": {"cell": {"a": 5.077, "c": 8.609}, "sites": [["Co", "2b", 0, 0, 0], ["Pt", "2c", "1/3", "2/3", 0.25], ["Ru", "2d", "2/3", "1/3", 0.25], ["O", "12i", 0.006, 0.3506, 0.6274]], "relaxed_in": "r²SCAN+U (U = 2.3 eV on Co)", "starting_structure": "a calculated one from the Alexandria database"}, "ground_state": {"method": "r²SCAN+U", "program": "our DFT code", "energy_above_hull_meV_per_atom": 88, "magnetic_order": "ferrimagnetic", "kind_of_order_is_decided_in_this_method": false}, "notes_on_the_results": {"notes": ["The remaining notes are on the crystal's structure and ground state.", "The magnetic order is undecided, since the lowest states are too close to rank with confidence.", "The crystal comes out as a metal with its U, which suits insulators: a U favours moments, and an order of charges or orbitals that would open a gap can be missed."]}, "run_times": {"this_property": ["Our DFT code, r²SCAN+U single point with Bader charges (18 atoms, 600 k-points, spin-polarised): 52 s on 16 vCPUs (AMD EPYC)."]}}